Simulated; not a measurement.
{"formula": "RbGaSnTe3", "space_group": "Cmcm", "property": "relaxed structure and formation energy", "method": {"name": "r²SCAN+rVV10", "program": "dft"}, "notes": ["A learned potential took the relaxation's first steps, and DFT finished it. No distortion of lower symmetry was looked for, except any that an order of spins or orbitals brings, so the crystal may be unstable against one.", "The values with spin–orbit coupling rest on a further run, with no atom moved. All the others leave it out.", "The hull is built from a list of measured and predicted phases of these elements, in the same method. Most of those were relaxed by a learned potential and then loosely by DFT, which in a few left the potential's cell as it was.", "The states at the Fermi level are averaged over about 0.1 eV.", "A label such as Te1 counts that element's sites, in the structure's order.", "The formation energy is relative to bcc Rb, α-Ga, grey Sn and trigonal Te.", "Our list of phases has no other structure of this formula, so none was compared."], "values": {"formation_energy_eV_per_atom": -0.634, "energy_above_hull_meV_per_atom": 26, "cohesive_energy_eV_per_atom": 3.11, "band_gap_eV": 0.0, "states_at_fermi_level_per_eV_per_atom": 0.06, "unenhanced_sommerfeld_coefficient_mJ_per_K2_per_mol_of_atoms": 0.13, "density_g_per_cm3": 5.22, "volume_Å3_per_atom": 34.83, "magnetic_order": "none", "formation_energy_with_spin_orbit_eV_per_atom": -0.625, "band_gap_with_spin_orbit_eV": 0.0, "states_at_fermi_level_with_spin_orbit_per_eV_per_atom": 0.06, "dimensions_of_bonding": 3, "is_polar": false, "nearest_neighbours_Å": {"Ga–Te": 2.6, "Sn–Te": 3.09, "Rb–Te": 3.69}, "neighbours": {"Rb": "8 Te (2 at 3.69, 4 at 3.72 and 2 at 4.08 Å) and 2 Ga at 4.04 Å", "Ga": "4 Te (2 at 2.60 and 2 at 2.76 Å) [GaTe₄ tetrahedron, angles 108 to 117°]", "Sn": "6 Te (2 at 3.09 and 4 at 3.16 Å) [SnTe₆ octahedron]", "Te1": "2 Ga at 2.76 Å (108° apart), 2 Sn at 3.09 Å and 2 Rb at 3.69 Å", "Te2": "1 Ga at 2.60 Å, 2 Sn at 3.16 Å and 3 Rb (2 at 3.72 and 1 at 4.08 Å)"}, "shortest_distances_of_other_pairs_Å": {"Ga–Sn": 3.78}, "lowest_mixture_of_other_formulas": [{"formula": "RbGaTe2", "space_group": "C2/c", "share_of_atoms": 0.667, "formation_energy_eV_per_atom": -0.849, "structure_is_from": "Alexandria"}, {"formula": "SnTe", "space_group": "Fm-3m", "share_of_atoms": 0.333, "formation_energy_eV_per_atom": -0.283, "structure_is_from": "the Materials Project"}], "energy_above_that_mixture_meV_per_atom": 26}, "structure": {"cell": {"a": 4.455, "b": 15.856, "c": 11.833}, "sites": [["Rb", "4c", 0, 0.2592, 0.25], ["Ga", "4c", 0, 0.5468, 0.25], ["Sn", "4a", 0, 0, 0], ["Te", "4c", 0, 0.9444, 0.25], ["Te", "8f", 0, 0.3669, 0.5627]], "relaxed_in": "r²SCAN+rVV10", "before_relaxation": {"source": "a calculated one from the Open Quantum Materials Database", "space_group": "Cmcm", "cell": {"a": 4.511, "b": 16.327, "c": 12.035}, "sites": [["Rb", "4c", 0, 0.2572, 0.25], ["Ga", "4c", 0, 0.5458, 0.25], ["Sn", "4a", 0, 0, 0], ["Te", "4c", 0, 0.9444, 0.25], ["Te", "8f", 0, 0.3693, 0.5638]]}}, "notes_on_the_results": {"notes": ["Through its 4 Te, Ga shares edges with 4 Sn, and corners with 2 Ga (Ga–Te–Ga 108°). Through its 6 Te, Sn shares edges with 4 Ga and 2 Sn, and corners with 2 Sn (Sn–Te–Sn 147°). That count leaves out Rb.", "No moments survive from a start with parallel spins.", "It has no gap, as the valence and conduction bands overlap, by at least 0.40 eV.", "With spin–orbit coupling it has no gap, as the valence and conduction bands overlap by at least 0.42 eV. Without it there is none, as they overlap by at least 0.40 eV. The two overlaps come from different k-points, so a change in them needn't all be the coupling's."], "on_the_method": {"known_error": "On compounds with a large volume per atom in our tests, it missed measured formation enthalpies by 0.06 eV per atom and volumes by 1.7% on average. Its competing phases and elements may have used any of our builds. Put on one zero, their energies agreed within 0.13 meV per atom in nine of ten, but about one magnetic run in fifty ended in another state."}}, "run_times": {"relaxation_and_ground_state": ["The learned potential PET-MAD, first guess at the structure, which DFT may not use (12 atoms): 13 s on 4 vCPUs (AMD EPYC).", "r²SCAN+rVV10 single point, 2 runs (12 atoms): 21 s (96 k-points, light settings) and 28 s (24 k-points, spin-polarised) on 4 vCPUs (Intel Xeon).", "r²SCAN+rVV10 single point, 2 runs (12 atoms): 12 s (288 k-points) and 14 s (96 k-points, spin-polarised, light settings) on 16 vCPUs (Intel Xeon).", "r²SCAN+rVV10 relaxation (12 atoms, 96 k-points, 8 steps): 26 s on 16 vCPUs (Intel Xeon).", "r²SCAN+rVV10 single point with band energies, 3 runs (12 atoms, 120 k-points): from 8 s (bands at 13 k-points) to 26 s (bands at 12 k-points) on 16 vCPUs, summing to 48 s.", "r²SCAN+rVV10 single point with density of states (12 atoms, 81 k-points, 648-point k-mesh for the density of states): 19 s on 16 vCPUs (Intel Xeon).", "r²SCAN+rVV10+SOC single point with density of states (12 atoms, 81 k-points, 648-point k-mesh for the density of states): 45 s on 16 vCPUs (Intel Xeon).", "r²SCAN+rVV10+SOC single point with band energies (12 atoms, 81 k-points, bands at 13 k-points): 34 s on 16 vCPUs (Intel Xeon).", "Together these used 57 vCPU-minutes."]}}